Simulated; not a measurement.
{"formula": "SrPdAs2", "space_group": "Cmcm", "property": "orbital make-up of the electronic states", "method": {"name": "r²SCAN, with Löwdin's projections of the states", "program": "our DFT code", "known_error": "In our tests on 61 crystals, our DFT code and VASP agreed within 0.05 eV on a centre and 1 point on a share nine times in ten, but another choice of orbitals often changes a share by 10 to 60% of itself, and typically moves a centre by 0.1 eV, or by 0.3 for an early metal's d and 0.7 for a metal's p."}, "notes": ["Our DFT code projects the states on free atoms' orbitals, made orthogonal by Löwdin's method, and our own script averages over energy, so counts and shares are approximate.", "A shell's centre is the mean energy of the middle 80% of its filled states, over all its element's atoms, and its marks are the means around their 10% and 90% points. Its count includes its share of the bonds, so a formally empty shell has one too.", "Energies are from the Fermi level, and states are counted down to −12 eV, or −17 for As 4s and As 4p. A shell may have gaps between its marks, so its centre is a mean and needn't be a level. Weight in a distant band can pull a mark far out, and the centre too.", "Densities of states are of both spins, and are converged to about 5%, except beside narrow peaks and in dips. Those at the Fermi level are averaged over about 0.1 eV, so beside a steep edge they take in its tail.", "The rest of the states lies in shells that aren't named, such as most elements' outer s, or in no orbital, as between the atoms. Most metals' empty p shells aren't projected on, so their neighbours' counts and shares take in part of that weight.", "The empty d shell of Sr is projected on for the shares, and not for the counts.", "The d shell of Sr is wide enough to take in part of the neighbours' states, so its weight at the Fermi level can be too high."], "values": {"filled_shells": {"Pd 4d": {"electrons_per_atom": 9.2, "centre_eV": -3.62, "lower_mark_eV": -5.2, "upper_mark_eV": -1.7}, "As 4s": {"electrons_per_atom": 1.8, "centre_eV": -11.04, "lower_mark_eV": -12.7, "upper_mark_eV": -4.8}, "As 4p": {"electrons_per_atom": 3.8, "centre_eV": -3.29, "lower_mark_eV": -6.1, "upper_mark_eV": -0.8}}, "states_at_the_fermi_level_per_eV_per_atom": 0.31, "mean_states_per_eV_per_atom_in_ranges_from_the_fermi_level": {"−1.5 to 0 eV": 0.47, "−0.3 to 0 eV": 0.34, "0 to 0.3 eV": 0.31, "0 to 1.5 eV": 0.31}, "shares_at_the_fermi_level_percent": {"As 4p": 56, "Pd 4d": 21, "Sr 4d": 12, "As 4s": 5, "the rest": 5}, "states_at_the_fermi_level_per_eV_per_atom_of_its_element": {"Sr 4d": 0.15, "Pd 4d": 0.26, "As 4s": 0.031, "As 4p": 0.35}}, "structure": {"cell": {"a": 4.508, "b": 16.925, "c": 4.641}, "sites": [["Sr", "4c", 0, 0.1059, 0.25], ["Pd", "4c", 0, 0.3168, 0.25], ["As", "4c", 0, 0.4654, 0.25], ["As", "4c", 0, 0.7473, 0.25]], "relaxed_in": "r²SCAN", "starting_structure": "a calculated one from the Alexandria database"}, "ground_state": {"method": "r²SCAN", "program": "our DFT code", "energy_above_hull_meV_per_atom": 7, "magnetic_order": "none"}, "notes_on_the_results": {"notes": ["Within 1.5 eV of the Fermi level the density of states, per eV and atom and averaged over about 0.1 eV, is highest (0.72) at the lower end of that range. Within 1.5 eV of the Fermi level it is lowest (0.24) at +1.35 eV."]}, "run_times": {"this_property": ["Our DFT code, r²SCAN single point with density of states, 2 runs (8 atoms, 8×8×8 k-mesh, 3,150-point k-mesh for the density of states): 35 to 39 s each on 16 vCPUs (AMD EPYC).", "Of these, the runs added for the analysis of the shells (methods run: r²SCAN) used 10 vCPU-minutes.", "Of these, the runs added for the analysis of the Fermi level (methods run: r²SCAN) used 9.3 vCPU-minutes.", "A calculation may also rest on runs that weren't added for it."]}}